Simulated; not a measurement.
{"fragment": "TiBr4", "formula": "TiBr4", "covered_by": "C2H5*, 8 in the cell, or 5.7 a nm²", "face": "Al₃Ti(110)", "about": "Part of a network of reactions for the thermal atomic layer deposition of Al3Ti on itself. The slab was cut from the crystal at rev-vdW-DF2's lattice (a = 3.833, c = 8.610 Å), and is 8.1 Å thick, with its lowest 57% of atoms held and Al outermost. In rev-vdW-DF2 it had the lowest surface energy of 23 endings of 9 low-index faces that aren't polar, each in its smallest cell, at chemical potentials midway between those of the film's equilibria with its two neighbouring solids. In rev-vdW-DF2's tests of this slab with Cl, CO and an adatom, a finer k-mesh than the energies' moved an energy of adsorption by up to 0.03 eV (1.9%), a wider cell (where the site was the same) by 0.007 eV (0.5%), and more held layers by 0.07 eV (4.5%), where the percentages are of those energies' mean size.", "method": "Plane-wave PAW DFT in our DFT code. rev-vdW-DF2 made the structures and vibrations, from starts that learned potentials proposed, and r²SCAN+rVV10, optB88-vdW and RPBE are single points on those structures. optB88-vdW is close kin to rev-vdW-DF2, so their agreement shows little. RPBE has no dispersion, so it binds large fragments too weakly, to the slab and to each other. A star marks what is adsorbed. Energies are electronic, with no zero-point energy unless they say so. PET-MAD ran with D3 dispersion. The slab is Al66Ti18, with its lowest 48 atoms held, in a cell of 1.40 nm² by 30 Å, with a dipole correction. Its k-mesh is 2×2 shifted for structures and 3×3 shifted for energies, which are extrapolated from a Gaussian smearing of 0.2 eV. Each energy had a search for lower electronic states. rev-vdW-DF2's also tested for a magnet, and the other methods have spin only where it found one. In a bond or a structure the slab's atoms are marked (s) and the layer's (l), and z is from the slab's highest atom under the layer alone. Atoms count as bonded within 1.22 times the sum of their covalent radii plus 0.1 Å, and hollows of different stacking aren't told apart. Wavenumbers are with the slab held still, so by the reduced mass the stretch of a bond to one of its atoms is too low, by up to about half where that atom is much the lighter. The layer is held still too, so the stretch of a heavy atom's bond to one of its light atoms can be several times too low. The layer's copies are spectators, and whatever the equation names is added to them. Every structure has that same count, which stay whole on the slab but are arranged anew, and its energy is taken against the layer alone, as its own search arranged it, which needn't be the lowest way. What is added can squeeze the spectators into the rest of a small cell, which can cost more than on a wide face at this coverage. Only a metal atom that is added, bare or in a complex, may bond to spectators, and not if one of its ligands is their like. Any other bond to one counts as another species, and so as another step. Whether such a layer would form, or last at a process's temperature, isn't tested here.", "the_layer_alone_in_rev-vdW-DF2": {"copies_by_their_bonds": {"C to 1 Al": 8}}, "known_errors": ["Against 9 binding energies of H, O and small molecules on Ru, Rh and Ir, derived from measurements, the mean absolute error was 0.33 eV (29% of the mean size) in rev-vdW-DF2, 0.49 (43%) in r²SCAN+rVV10, 0.33 (29%) in optB88-vdW and 0.29 (25%) in RPBE. In rev-vdW-DF2, all of them were too strong. RPBE's error is mostly that of NH₃ and two alkanes, which it binds too weakly or not at all. In rev-vdW-DF2, 7 differences between them of over 0.2 eV (0.61 on average) were 25% off, and 100% had the right sign. So rev-vdW-DF2 missed our pass mark (0.2 eV and 25%, with differences under 50% off and 85% right in sign). Trends between faces are barely tested. No measured case had a halogen, a precursor or a large ligand, or was on Mo or a compound.", "In all 26 whole reactions that were checked against tabulated enthalpies (of metal halides, carbonyls and RuO₄), all four methods put the way from the gaseous precursor to the film too far uphill, by a mean 1.6 to 1.9 eV a molecule (47% to 57% of the mean size). Their spread doesn't show this error, and how it's shared among the steps is unknown.", "That check is of clean faces. Among spectators only two values were checked, water's binding among O on Ru and CO's barrier to burning among O on Rh (with 0.44 of a layer, against the measured 0.5), and the mean absolute error was 0.18 eV (20% of the mean size) in rev-vdW-DF2, 0.33 (37%) in r²SCAN+rVV10, 0.18 (21%) in optB88-vdW and 0.27 (30%) in RPBE. These are too few for a pass.", "A lower arrangement may exist. A fragment that is no step's reactant has seldom had such a start.", "Of 161 random states and tops on covered faces, a search twice as long from another seed found one lower by over 0.1 eV for 29 (18%), by 1.12 eV at most, and only a higher one for 25. It found one for 1 of the 2 that had none.", "In 14 random cases with no spin in the narrower cells, VASP's r²SCAN+rVV10 gave the saddles' heights over their two ends within 0.008 eV of this program's on average (1.0% of their mean size), and 0.04 eV at worst."], "search": "The learned potential PET-MAD relaxed 56 starts, and then 48 changes to the lowest. The starts brought the free molecule down onto the layer or into a hole in it, or took its poses from the clean face, so a lower form may lie behind a barrier. Some were set aside, as one of the slab's atoms left its site (17 starts); a spectator rose out of contact with the slab (1 start). Another learned potential relaxed the lowest again. DFT relaxed 5 of the proposed structures.", "reaction": "TiBr4(g) → TiBr4*", "its_energy_eV": {"covered": {"rev-vdW-DF2": -0.39, "r²SCAN+rVV10": -0.42, "optB88-vdW": -0.55, "RPBE": 0.26, "range": "0.81 eV, 200% of their mean size (0.16 eV without RPBE)", "signs": "differ, but only by RPBE's"}, "clean": {"rev-vdW-DF2": -2.3, "r²SCAN+rVV10": -2.47, "optB88-vdW": -2.31, "RPBE": -1.0}}, "rise_from_the_clean_face_eV": {"rev-vdW-DF2": 1.91, "r²SCAN+rVV10": 2.06, "optB88-vdW": 1.76, "RPBE": 1.26, "range": "0.80 eV, 46% of their mean size (0.30 eV without RPBE)", "signs": "agree"}, "in_rev-vdW-DF2": {"bonded": "it lies clear of the slab", "bonded_on_the_clean_face": "Ti to 4 Al and 1 Ti; Br to 1 Al (×4)", "bonds_to_the_slab_Å": "none, and the nearest contact is 5.62 Å", "own_bonds_Å": {"Ti1–Br2": 2.34, "Ti1–Br3": 2.33, "Ti1–Br4": 2.34, "Ti1–Br5": 2.34}, "bader_charge_e": "not given, as its basins were doubtful", "work_function_eV": {"the_layer_alone": 4.45, "with_it": 4.8}, "wavenumbers_cm-1": "9 11 16 20 24 25 68 69 84 85 87 213 371 373 379", "to_the_nearest_spectators_Å": ["Br2–H(l) 3.08", "Br5–H(l) 3.25", "Ti1–H(l) 3.30"], "structure_Å": "Ti1 0.00 0.00 6.44; Br2 1.13 1.53 5.09; Br3 1.01 -0.07 8.55; Br4 -2.23 0.67 6.66; Br5 0.10 -2.12 5.45; H(l) 0.94 4.30 3.75; H(l) -1.53 -4.44 3.87; H(l) -1.82 -0.03 3.69"}, "notes": ["TiBr4* is bound differently on the clean face (Ti to 4 Al and 1 Ti; Br to 1 Al (×4)), so the two faces' values are of unlike states."], "doubts": ["Some of these results are doubtful; see the notes after them."], "notes_on_the_results": {"doubts": ["TiBr4* on the clean face has a moment in r²SCAN+rVV10 that differs from rev-vdW-DF2's by over 2 μB, so that energy may include the slab's own magnetism.", "TiBr4* on the clean face had the program's warning on its electronic state: unconfirmed state."]}, "run_times": ["a search for a fragment's layers with the learned potential PET-MAD (182 atoms): 11,547 s on 16 vCPUs (AMD EPYC).", "anneals by molecular dynamics, and relaxations with a learned potential, and not DFT (140 atoms): 46 s on one shared H100.", "relaxations with a learned potential, and not DFT, 2 runs (140 to 145 atoms): 2 to 3 s each on one shared H100.", "rev-vdW-DF2 relaxation of a slab in our DFT code, 9 runs (140 to 145 atoms): 235 to 629 s each on 16 vCPUs (AMD EPYC, Intel Xeon).", "rev-vdW-DF2 single point on a slab in our DFT code, with a search for lower electronic states, 4 runs (140 to 145 atoms): 42 to 373 s each on 16 vCPUs (AMD EPYC, Intel Xeon).", "a search for a fragment's poses with the learned potential PET-MAD (89 atoms): 945 s on 16 vCPUs (Intel Xeon).", "a search for a fragment's poses among spectators with the learned potential PET-MAD (145 atoms): 1,104 s on 16 vCPUs (AMD EPYC).", "r²SCAN+rVV10 single point on a slab in our DFT code, with a search for lower electronic states, 2 runs (140 to 145 atoms): 210 to 539 s each on 16 vCPUs (Intel Xeon).", "optB88-vdW single point on a slab in our DFT code, with a search for lower electronic states, 2 runs (140 to 145 atoms): 65 to 76 s each on 16 vCPUs (AMD EPYC, Intel Xeon).", "RPBE single point on a slab in our DFT code, with a search for lower electronic states, 2 runs (140 to 145 atoms): 79 to 236 s each on 16 vCPUs (Intel Xeon).", "rev-vdW-DF2 force constants of an adsorbate by finite differences in our DFT code (145 atoms): 654 s on 16 vCPUs (Intel Xeon)."]}